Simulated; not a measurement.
{"formula": "GaS2", "space_group": "P-1", "property": "Seebeck coefficient against doping and temperature", "of": {"carriers": "electrons"}, "method": {"name": "Boltzmann equation at a constant relaxation time, on HSE06's bands with spin–orbit coupling, as our own script fitted them to its levels and r²SCAN's", "program": "The DFT code and BoltzTraP2 26.3.1", "known_error": "In our only tests with gaps over 1 eV in r²SCAN, on three oxides and TiCoSb, whose gaps reach 2.2 eV, it fell short of all 14 measured coefficients, typically by a third."}, "notes": ["BoltzTraP2 interpolated the bands from 674 k-points that symmetry leaves distinct, and misses further points near the edges by about 1 meV.", "Each mass is that of one parabolic band with as many electrons and the same conductivity or Seebeck coefficient.", "The values without an axis are for grains of all orientations side by side. In so low a symmetry the axes are the conductivity's principal ones, which are found anew at each doping and temperature.", "While one sign of carrier conducts, the coefficient depends on how the relaxation time changes with energy, and not on its length. The second set of values has scattering in proportion to the density of states, which in doped crystals missed measurements by more, nearly always falling short, and sometimes had the wrong sign.", "Doping only moves the Fermi level in the static crystal's bands, which is crude at 10²¹ per cm³. Phonon drag and polarons are left out, and whether the crystal can be so doped or so heated isn't calculated.", "The remaining notes are on the crystal's structure and ground state.", "The gap in r²SCAN+rVV10 is typically 20 to 30% too narrow, by our tests."], "structure": {"cell": {"a": 3.68, "b": 5.008, "c": 7.489, "alpha": 101.25, "beta": 96.86, "gamma": 96.01}, "sites": [["Ga", "2i", 0.21, 0.4938, 0.3301], ["S", "2i", 0.1502, 0.6793, 0.0863], ["S", "2i", 0.3166, 0.775, 0.6267]], "relaxed_in": "r²SCAN+rVV10", "starting_structure": "a calculated one from the Alexandria database"}, "values": {"net_doping_per_cm3": [1e+18, 1e+19, 1e+20, 1e+21], "seebeck_coefficient_microvolt_per_K": {"300 K": [-443, -254, -124, -38], "600 K": [-585, -390, -216, -72], "900 K": [-656, -459, -269, -100]}, "seebeck_coefficient_with_scattering_by_density_of_states_microvolt_per_K": {"300 K": [-367, -179, -37, -39], "600 K": [-476, -282, -116, -57], "900 K": [-556, -360, -182, -72]}, "seebeck_coefficient_by_axis_microvolt_per_K": {"best conducting": {"300 K": [-449, -260, -130, -40], "600 K": [-595, -400, -225, -74], "900 K": [-664, -467, -276, -99]}, "second": {"300 K": [-427, -236, -96, -24], "600 K": [-539, -344, -168, -54], "900 K": [-609, -412, -225, -95]}, "third": {"300 K": [-429, -241, -126, -19], "600 K": [-572, -378, -204, -55], "900 K": [-644, -447, -258, -116]}}, "conductivity_over_relaxation_time_1e18_per_ohm_m_s": {"300 K": [0.066, 0.65, 6.0, 50], "600 K": [0.059, 0.59, 5.7, 49], "900 K": [0.055, 0.54, 5.3, 47]}, "conductivity_over_relaxation_time_by_axis_1e18_per_ohm_m_s": {"best conducting": {"300 K": [0.14, 1.4, 14, 130], "600 K": [0.14, 1.4, 14, 130], "900 K": [0.13, 1.3, 13, 120]}, "second": {"300 K": [0.041, 0.39, 3.1, 12], "600 K": [0.029, 0.28, 2.4, 12], "900 K": [0.021, 0.21, 1.9, 12]}, "third": {"300 K": [0.014, 0.13, 1.1, 7.2], "600 K": [0.011, 0.11, 1.1, 7.0], "900 K": [0.01, 0.099, 0.95, 7.2]}}, "fermi_level_above_the_conduction_band_bottom_eV": {"300 K": [-0.06, 0.0, 0.1, 0.3], "600 K": [-0.2, -0.08, 0.06, 0.3], "900 K": [-0.36, -0.19, 0.01, 0.29]}, "conductivity_mass_in_electron_masses": {"300 K": [0.43, 0.43, 0.47, 0.56], "600 K": [0.48, 0.48, 0.5, 0.57], "900 K": [0.52, 0.52, 0.53, 0.6]}, "seebeck_mass_in_electron_masses": {"300 K": [0.68, 0.7, 1.0, 1.3], "600 K": [1.0, 1.0, 1.2, 1.2], "900 K": [1.2, 1.2, 1.2, 1.2]}, "highest_power_factor_over_relaxation_time_1e10_W_per_m_K2_s": {"300 K": 14, "600 K": 36, "900 K": 56}, "doping_at_that_power_factor_per_cm3": {"300 K": 4e+20, "600 K": 4e+20, "900 K": 5e+20}, "seebeck_coefficient_at_that_power_factor_microvolt_per_K": {"300 K": -83, "600 K": -132, "900 K": -154}, "with_a_coefficient_of_at_least_100_microvolt_per_K": {"highest_power_factor_over_relaxation_time_1e10_W_per_m_K2_s": {"300 K": 13}, "doping_at_that_power_factor_per_cm3": {"300 K": 2e+20}, "seebeck_coefficient_at_that_power_factor_microvolt_per_K": {"300 K": -101}}, "gap_of_these_bands_eV": 2.16}, "ground_state": {"method": "r²SCAN+rVV10", "program": "dft", "energy_above_hull_meV_per_atom": 118, "magnetic_order": "none"}, "notes_on_the_results": {"notes": ["The bands are r²SCAN's, corrected by a fit to HSE06's own levels at 77 k-points. Near the edges the fit misses a point that is left out of it by about 4 meV, on average.", "The bands have a gap of 2.16 eV, against a gap of 1.42 eV in r²SCAN with spin–orbit coupling.", "Within 0.3 eV of their bottom, the conduction bands have minima at the zone-boundary point k = (0, 0.5, 0) (one valley) and at a point near k = (0.01, 0.15, 0.2) (2 valleys, 0.12 eV higher). Here k is in the reciprocal axes of the conventional cell. Valleys with a barrier of under 15 meV between them count as one.", "The highest power factor is sought among the dopings of 10¹⁷ to 10²¹ per cm³ that give the coefficient the carriers' own sign, and leave the Fermi level within 0.5 eV of the gap. At 300 K its coefficient is under 100 μV/K in size, so the carriers' own conduction of heat would leave a poor thermoelectric."]}, "run_times": {"this_property": ["r²SCAN single point, 2 runs (6 atoms): 6 s (72 k-points) and 11 s (280 k-points) on 4 vCPUs (AMD EPYC).", "r²SCAN single point with band energies, 3 runs (6 atoms, 72 k-points): from 6 s (bands at 15 k-points) to 14 s (bands at 236 k-points) on 4 vCPUs (AMD EPYC), summing to 27 s.", "r²SCAN+SOC single point with band energies, 8 runs (6 atoms, 72 k-points): from 6 s (bands at 14 k-points) to 12 s (bands at 152 k-points) on 16 vCPUs (AMD EPYC), summing to 76 s.", "Gaussian-process model of a hybrid's correction to the bands, 3 runs: 1 s each on 4 vCPUs, summing to 3 s.", "HSE06+SOC single point with band energies, 2 runs (6 atoms, 72 k-points, light settings): 53 s (bands at 22 k-points) and 59 s (bands at 17 k-points) on 16 vCPUs.", "BoltzTraP2, band interpolation and Boltzmann transport (6 atoms, 4 bands, 674 irreducible k-points): 9 s on 4 vCPUs (Intel Xeon).", "BoltzTraP2, band interpolation and search for valleys (6 atoms, 4 bands, 674 irreducible k-points): 7 s on 4 vCPUs (Intel Xeon).", "Together these used 54 vCPU-minutes."]}}